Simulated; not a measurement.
{"formula": "CrSbS3", "space_group": "Pnma", "property": "relaxed structure and formation energy", "method": {"name": "r²SCAN+rVV10", "program": "dft", "known_error": "On compounds with a large volume per atom in our tests, it missed measured formation enthalpies by 0.06 eV per atom and volumes by 1.7% on average. Its competing phases and elements may have used any of our builds. Put on one zero, their energies agreed within 0.13 meV per atom in nine of ten, but about one magnetic run in fifty ended in another state."}, "notes": ["A learned potential took the relaxation's first steps, and DFT finished it. No distortion of lower symmetry was looked for, except any that an order of spins or orbitals brings, so the crystal may be unstable against one.", "The values with spin–orbit coupling rest on a further run, with no atom moved and the spins started along c. All the others leave it out.", "The hull is built from a list of measured and predicted phases of these elements, in the same method. Most of those were relaxed by a learned potential and then loosely by DFT, which in a few left the potential's cell as it was.", "In our tests the cohesive energies of 22 transition metals missed by 0.4 eV per atom on average, and a compound carries its elements' errors in proportion.", "A label such as S1 counts that element's sites, in the structure's order.", "Our list of phases has no other structure of this formula, so none was compared.", "Without a U, the gap in r²SCAN+rVV10 of a compound with moments on an open d shell can be several times too narrow.", "r²SCAN+rVV10 can choose the wrong magnetic order, or give one to a crystal that really has none."], "values": {"formation_energy_eV_per_atom": -0.712, "energy_above_hull_meV_per_atom": 0, "cohesive_energy_eV_per_atom": 3.87, "band_gap_eV": 1.07, "gap_is_direct": false, "least_direct_gap_eV": 1.47, "density_g_per_cm3": 4.41, "volume_Å3_per_atom": 20.33, "magnetic_order": "ferromagnetic", "kind_of_order_is_decided_in_this_method": true, "net_moment_μB_per_formula_unit": 3.0, "formation_energy_with_spin_orbit_eV_per_atom": -0.707, "band_gap_with_spin_orbit_eV": 1.03, "dimensions_of_bonding": 3, "is_polar": false, "nearest_neighbours_Å": {"Cr–S": 2.37, "Sb–S": 2.52}, "neighbours": {"Cr": "6 S at 2.37 to 2.46 Å [CrS₆ octahedron, angles 83 to 98°]", "Sb": "6 S (3 at 2.52 to 2.56 and 3 at 2.96 to 3.16 Å) [2 more S at 3.67 Å]", "S1": "2 Cr at 2.46 Å and 3 Sb (1 at 2.56 and 2 at 3.16 Å)", "S2": "1 Cr at 2.42 Å and 2 Sb at 2.52 Å", "S3": "3 Cr (1 at 2.37 and 2 at 2.41 Å) and 1 Sb at 2.96 Å"}, "shortest_distances_of_other_pairs_Å": {"Cr–Cr": 3.49, "Sb–Sb": 3.63, "Cr–Sb": 3.64}, "lowest_mixture_of_other_formulas": [{"formula": "Cr2S3", "space_group": "R-3", "share_of_atoms": 0.5, "formation_energy_eV_per_atom": -1.059, "structure_is_from": "the Materials Project"}, {"formula": "Sb2S3", "space_group": "Pnma", "share_of_atoms": 0.5, "formation_energy_eV_per_atom": -0.319, "structure_is_from": "the Materials Project"}], "energy_above_that_mixture_meV_per_atom": -22}, "measured": ["The measured magnetic order is antiferromagnetic, in a C-type pattern, at 4 K, by neutron diffraction, on a powder (Wu et al., Advanced Science, 2026).", "The measured Néel temperature is about 90 K, by magnetic susceptibility, on a powder (Wu et al., Advanced Science, 2026).", "A real order can be non-collinear, or repeat over a longer distance than any of the few arrangements that are calculated.", "Measured: band gap 0.9 eV (resistivity against temperature)."], "structure": {"cell": {"a": 8.773, "b": 3.632, "c": 12.758}, "sites": [["Cr", "4c", 0.157, 0.25, 0.0451], ["Sb", "4c", 0.0262, 0.25, 0.6623], ["S", "4c", 0.1719, 0.25, 0.4884], ["S", "4c", 0.2881, 0.25, 0.2122], ["S", "4c", 0.4997, 0.25, 0.606]], "relaxed_in": "r²SCAN+rVV10", "before_relaxation": {"source": "a calculated one from the Materials Project", "space_group": "Pnma", "cell": {"a": 8.856, "b": 3.642, "c": 12.909}, "sites": [["Cr", "4c", 0.155, 0.25, 0.0448], ["Sb", "4c", 0.0302, 0.25, 0.6596], ["S", "4c", 0.1733, 0.25, 0.4888], ["S", "4c", 0.2872, 0.25, 0.2101], ["S", "4c", 0.5, 0.25, 0.6052]]}}, "notes_on_the_results": {"notes": ["Through its 6 S, Cr shares edges with 4 Cr and 3 Sb, and corners with 5 Sb. Through its 6 S, Sb shares edges with 3 Cr and 4 Sb, and corners with 5 Cr.", "The formation energy is relative to antiferromagnetic bcc Cr, rhombohedral Sb and orthorhombic S₈.", "The relaxed crystal is itself among the listed phases, one from the Materials Project, and the Materials Project or the COD lists a sample in its space group.", "The band gap is indirect, from Γ to the zone-boundary point k = (0, 0.5, 0.5). Both edges of the gap belong to the majority spin. The least direct gap within one spin lies at a point near k = (0, 0, 0.33). Here k is in the reciprocal axes of the conventional cell."]}, "run_times": {"relaxation_and_ground_state": ["r²SCAN+rVV10 single point, 7 runs (20 atoms): from 14 s (30 k-points, light settings) to 65 s (30 k-points, spin-polarised) on 4 vCPUs (AMD EPYC), summing to 3.8 min.", "r²SCAN+rVV10 single point, 10 runs (spin-polarised, light settings): from 7 s (20 atoms, 30 k-points) to 27 s (80 atoms, 8 k-points) on 16 vCPUs (AMD EPYC), summing to 2.2 min.", "r²SCAN+rVV10 relaxation, 2 runs (20 atoms, spin-polarised): 64 s (30 k-points, 8 steps) and 1.7 min (84 k-points, 2 steps) on 4 vCPUs.", "r²SCAN+rVV10 relaxation, 4 runs (spin-polarised): from 27 s (20 atoms, 30 k-points, 9 steps) to 38 s (40 atoms, 56 k-points, 4 steps) on 16 vCPUs, summing to 2.2 min.", "r²SCAN+rVV10 single point with band energies, 2 runs (20 atoms, 112 k-points, spin-polarised): 52 s (bands at 53 k-points) and 56 s (bands at 26 k-points) on 4 vCPUs.", "r²SCAN+rVV10 single point with band energies (20 atoms, 16 k-points, bands at 20 k-points, spin-polarised): 15 s on 16 vCPUs (AMD EPYC).", "r²SCAN+rVV10+SOC single point with band energies (20 atoms, 16 k-points, bands at 20 k-points): 10 s on one H100 GPU.", "Together these used 1.8 vCPU-hours and 10 s of an H100."]}}